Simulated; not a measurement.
{"formula": "La4RuZn", "space_group": "C2/c", "property": "relaxed structure and formation energy", "method": {"name": "r²SCAN", "program": "dft", "known_error": "On alloys and other crystals with few anions or none in our tests, it missed measured formation enthalpies by 0.05 eV per atom and volumes by 1.5% on average. Its competing phases and elements may have used any of our builds. Put on one zero, their energies agreed within 0.13 meV per atom in nine of ten, but about one magnetic run in fifty ended in another state."}, "notes": ["The hull is built from a list of measured and predicted phases of these elements, in the same method. Most of those were relaxed by a learned potential and then loosely by DFT, which in a few left the potential's cell as it was.", "In our tests the cohesive energies of 22 transition metals missed by 0.4 eV per atom on average, and a compound carries its elements' errors in proportion.", "The states at the Fermi level are averaged over about 0.1 eV.", "A label such as La1 counts that element's sites, in the structure's order.", "The formation energy is relative to double hcp La, hcp Ru and hcp Zn."], "values": {"formation_energy_eV_per_atom": -0.208, "energy_above_hull_meV_per_atom": 86, "cohesive_energy_eV_per_atom": 4.12, "band_gap_eV": 0.0, "states_at_fermi_level_per_eV_per_atom": 1.08, "unenhanced_sommerfeld_coefficient_mJ_per_K2_per_mol_of_atoms": 2.55, "density_g_per_cm3": 6.26, "volume_Å3_per_atom": 31.91, "magnetic_order": "none", "dimensions_of_bonding": 3, "is_polar": false, "nearest_neighbours_Å": {"La–Ru": 2.57, "La–Zn": 3.15}, "neighbours": {"La1": "1 Ru at 2.57 Å, 2 Zn at 3.15 and 3.25 Å and 7 La at 3.64 to 3.91 Å", "La2": "2 Ru at 2.87 and 3.31 Å, 2 Zn at 3.15 and 3.29 Å and 6 La at 3.64 to 3.95 Å", "Ru": "6 La (2 at 2.57, 2 at 2.87 and 2 at 3.31 Å)", "Zn": "8 La (4 at 3.15, 2 at 3.25 and 2 at 3.29 Å)"}, "lowest_mixture_of_other_formulas": [{"formula": "La4Ru", "space_group": "I4_1/amd", "share_of_atoms": 0.677, "formation_energy_eV_per_atom": -0.244, "structure_is_from": "Alexandria"}, {"formula": "LaZn2", "space_group": "Imma", "share_of_atoms": 0.219, "formation_energy_eV_per_atom": -0.4, "structure_is_from": "the Materials Project"}, {"formula": "La5Ru3Zn2", "space_group": "I2_13", "share_of_atoms": 0.104, "formation_energy_eV_per_atom": -0.392, "structure_is_by_analogy": true}], "energy_above_that_mixture_meV_per_atom": 86}, "structure": {"cell": {"a": 9.259, "b": 14.442, "c": 7.207, "beta": 127.37}, "sites": [["La", "8f", 0.177, 0.2327, 0.186], ["La", "8f", 0.2351, 0.0193, 0.7725], ["Ru", "4e", 0, 0.1172, 0.25], ["Zn", "4e", 0, 0.6241, 0.25]], "relaxed_in": "r²SCAN", "before_relaxation": {"source": "a calculated one from the Alexandria database", "space_group": "C2/c", "cell": {"a": 9.324, "b": 14.925, "c": 6.989, "beta": 126.52}, "sites": [["La", "8f", 0.1644, 0.2153, 0.1611], ["La", "8f", 0.2374, 0.0376, 0.7395], ["Ru", "4e", 0, 0.0931, 0.25], ["Zn", "4e", 0, 0.6221, 0.25]]}}, "notes_on_the_results": {"notes": ["DFT reaches this structure both by itself and after a learned potential has taken the relaxation's first steps. No distortion of lower symmetry was looked for, except any that an order of spins or orbitals brings, so the crystal may be unstable against one.", "Another structure of this formula, one built by analogy with a form of La₄MgRu, in space group F-43m, lies 64 meV per atom below the crystal. That structure has a formation energy of −0.272 eV per atom and 28.7 Å³ per atom, and is listed with 24 atoms in its primitive cell. On its own mesh of k-points, that structure's gap is zero in r²SCAN.", "No lower state came from starting with parallel or opposed spins."]}, "run_times": {"relaxation_and_ground_state": ["The learned potential PET-MAD, first guess at the structure, which DFT may not use (12 atoms): 19 s on 4 vCPUs (AMD EPYC).", "r²SCAN single point, 3 runs (12 atoms): from 27 s (90 k-points, light settings) to 94 s (36 k-points, spin-polarised) on 4 vCPUs (Intel Xeon), summing to 3.5 min.", "r²SCAN single point, 15 runs (12 atoms): from 31 s to 1.7 min (both of those: 90 k-points, spin-polarised, light settings) on 16 vCPUs (Intel Xeon), summing to 13 min.", "r²SCAN relaxation, 3 runs (12 atoms): from 16 s (45 k-points, 12 steps) to 89 s (120 k-points, 12 steps) on 16 vCPUs, summing to 2.8 min.", "r²SCAN single point with band energies (12 atoms, 150 k-points, bands at 185 k-points): 60 s on 16 vCPUs (Intel Xeon).", "Together these used 4.7 vCPU-hours."]}}